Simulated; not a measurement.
{"series": "Capture at the levels of Ir_Ga in zinc-blende GaP", "what_changes": "the charge", "about": "These values are gathered from the members' own records, and the series may have further members that aren't given here. A pair of members is compared in the methods that have both. The methods disagree on it if two put it in opposite orders, each by more than any stated margin, and it's otherwise too close to tell if one is within that margin. Signs are counted likewise. A percentage is null where the mean size is within the margin. Agreement between methods doesn't show that they're right.", "quantities": [{"quantity": "the level above the valence band, in eV", "methods_and_checks": ["DFT, in supercells of 120 to 224 sites, with the screened hybrid HSE06, r²SCAN with 1/ε∞ of exact exchange (DD-r²SCAN), the middle-range hybrid HISS and plain r²SCAN. Each has its own band edges and its own curves, along the line between the two charges' minima. A small v is a vacancy. HSE06's levels passed their lab check, missing 55 measured ones, mostly in Si, Ge and GaN, by 0.13 eV on average (10% of the gap), while HISS's and r²SCAN's failed it. HSE06's differences within a host missed by 0.14 eV, nearly their own mean size, its only three in oxides were about 0.4 eV too shallow, and no gate oxide or silicon nitride was checked."], "members": [{"member": "(+2/+1)", "HSE06": 0.21, "DD-r²SCAN": 0.25, "r²SCAN": 0.09}, {"member": "(+1/0)", "note": "Its own record has further notes.", "HSE06": 0.63, "DD-r²SCAN": 0.72, "HISS": 0.75, "r²SCAN": 0.51}, {"member": "(0/-1)", "note": "Its own record has further notes.", "HSE06": 1.25, "DD-r²SCAN": 1.25, "HISS": 1.4, "r²SCAN": 1.03}, {"member": "(-1/-2)", "note": "Its own record has further notes.", "HSE06": 1.85, "DD-r²SCAN": 1.87, "HISS": 2.14, "r²SCAN": 1.55}]}, {"quantity": "the mean of the two charges' relaxation energies, in eV", "methods_and_checks": ["DFT, in supercells of 120 to 224 sites, with the screened hybrid HSE06, r²SCAN with 1/ε∞ of exact exchange (DD-r²SCAN), the middle-range hybrid HISS and plain r²SCAN. Each has its own band edges and its own curves, along the line between the two charges' minima. A small v is a vacancy. These missed their lab check: 20 in HSE06, mostly in GaN, were too large by 0.17 eV on average (53% of their mean), as an offset and not a factor, though changes within a host were good to 28%."], "members": [{"member": "(+2/+1)", "HSE06": 0.19, "DD-r²SCAN": 0.18, "HISS": 0.21, "r²SCAN": 0.16}, {"member": "(+1/0)", "note": "Its own record has further notes.", "HSE06": 0.25, "HISS": 0.27, "r²SCAN": 0.22}, {"member": "(0/-1)", "note": "Its own record has further notes.", "HSE06": 0.16, "DD-r²SCAN": 0.21, "HISS": 0.18, "r²SCAN": 0.15}, {"member": "(-1/-2)", "note": "Its own record has further notes.", "HSE06": 0.21, "DD-r²SCAN": 0.2, "HISS": 0.22, "r²SCAN": 0.18}]}, {"quantity": "the classical barrier to capturing an electron, in eV, where the level is in the gap and the curves give one under 2.5", "methods_and_checks": ["DFT, in supercells of 120 to 224 sites, with the screened hybrid HSE06, r²SCAN with 1/ε∞ of exact exchange (DD-r²SCAN), the middle-range hybrid HISS and plain r²SCAN. Each has its own band edges and its own curves, along the line between the two charges' minima. A small v is a vacancy. These missed their lab check: half of 16 in HSE06 were 0.12 to 2.3 eV where the measured activation energy is under 0.09, so a high one doesn't show that the real capture is slow."], "members": [{"member": "(+2/+1)", "note": "HSE06's is over 2.5."}, {"member": "(+1/0)", "note": "Its own record has further notes. HSE06's is not found, as the level stops moving."}, {"member": "(0/-1)", "note": "Its own record has further notes. HSE06's, HISS's and r²SCAN's rest on an extended curve."}, {"member": "(-1/-2)", "note": "Its own record has further notes. HSE06's, DD-r²SCAN's, HISS's and r²SCAN's rest on an extended curve.", "HSE06": 0.06, "HISS": 0.05, "r²SCAN": 0.02}]}, {"quantity": "the classical barrier to capturing a hole, in eV, where the level is in the gap and the curves give one under 2.5", "methods_and_checks": ["DFT, in supercells of 120 to 224 sites, with the screened hybrid HSE06, r²SCAN with 1/ε∞ of exact exchange (DD-r²SCAN), the middle-range hybrid HISS and plain r²SCAN. Each has its own band edges and its own curves, along the line between the two charges' minima. A small v is a vacancy. These missed their lab check: half of 16 in HSE06 were 0.12 to 2.3 eV where the measured activation energy is under 0.09, so a high one doesn't show that the real capture is slow."], "members": [{"member": "(+2/+1)", "HSE06": 0.0, "DD-r²SCAN": 0.01, "HISS": 0.0, "r²SCAN": 0.01}, {"member": "(+1/0)", "note": "Its own record has further notes. DD-r²SCAN's, HISS's and r²SCAN's rest on an extended curve."}, {"member": "(0/-1)", "note": "Its own record has further notes. HSE06's is over 0.6. DD-r²SCAN's rests on an extended curve."}, {"member": "(-1/-2)", "note": "Its own record has further notes. HSE06's is over 2.5."}]}]}